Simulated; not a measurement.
{"formula": "Y6Ag2Zn", "space_group": "Immm", "property": "Bader charges", "method": {"name": "r²SCAN, with Bader's analysis of the density", "program": "our DFT code", "known_error": "In our tests on over 100 crystals, our DFT code's and VASP's mean charges of an element differed by 0.01 e in the median, and by about 0.3 e at most, in perchlorates, where our DFT code's match a calculation with all the electrons."}, "notes": ["Sites are numbered by element in the order of the structure's list, and are given only where an element's atoms differ by 0.05 e or more.", "A Bader charge is not an oxidation state: in a salt it's usually smaller, and in an alloy it also counts how the atoms share the space.", "Our own script averages the atoms' charges, and gives any maximum of the density on a bond between two like atoms of a non-metal or metalloid to those atoms.", "Electrons between the atoms, as in an electride, count as an atom's unless the density has a maximum there."], "structure": {"cell": {"a": 9.76, "b": 10.05, "c": 10}, "sites": [["Y", "8l", 0, 0.1723, 0.2189], ["Y", "8m", 0.3248, 0, 0.2673], ["Y", "8n", 0.3072, 0.2463, 0], ["Ag", "4e", 0.1464, 0, 0], ["Ag", "4g", 0, 0.3661, 0], ["Zn", "2b", 0, 0.5, 0.5], ["Zn", "2c", 0.5, 0.5, 0]], "relaxed_in": "r²SCAN", "starting_structure": "a calculated one from the Alexandria database"}, "values": {"mean_charges_e": {"Y": 1.03, "Ag": -1.96, "Zn": -2.27}, "charges_of_unlike_sites_e": {"Y1": 1.1, "Y2": 1.16, "Y3": 0.83, "Ag1": -1.92, "Ag2": -1.99, "Zn1": -2.04, "Zn2": -2.49}, "mean_basin_volumes_Å3": {"Y": 23.4, "Ag": 33.2, "Zn": 38.5}}, "ground_state": {"method": "r²SCAN", "program": "our DFT code", "energy_above_hull_meV_per_atom": 58, "magnetic_order": "none"}, "run_times": {"this_property": ["Our DFT code, r²SCAN single point with Bader charges (18 atoms, 192 k-points): 32 s on 16 vCPUs (Intel Xeon)."]}}